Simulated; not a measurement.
{"material": "amorphous SiO₂/largely crystalline HfO₂ with an oxide layer of 50% Y and 50% Zr", "family": "dipole layers between amorphous silica and largely crystalline hafnia", "design": {"dopant": "Y", "codopant": "Zr", "share": 50}, "added_cations_1e14_per_cm2": {"Y": 3.63, "Zr": 3.63}, "method": "Learned potentials made this structure. NEP89 quenched the two films, and PET-MAD relaxed them, and then, with every mass set to 25 u, melted the middle of the stack at 5000 K, held it at 3200 K for 4.5 ps, cooled it to 1400 K in 9 ps and then to 100 K, and relaxed it. r²SCAN at 500 eV (PAW, Γ point, dipole correction) then relaxed it for up to 12 steps, towards 0.12 eV/Å. Atoms tagged 0 stayed where the potentials put them, and those tagged 2 moved as one body. The undoped stacks' and crystalline oxides' values were calculated beforehand in the DFT code, with the same PAW files. A threshold shift is the vacuum step of a blank, which is the same stack with a layer of HfO₂, less this stack's.", "check_against_measurements": "This method missed its check: for six elements, differences between mean shifts were 0.32 V off, where 0.25 was allowed and predicting no change gives 0.44. That supports a large change's direction, and not its size. The other quantities are unchecked. Measured with Y alone, in other stacks: −0.14 V for 0.1 nm of its oxide, and −0.22 V for 0.7 nm (Zheng et al., IEEE Transactions on Electron Devices, 2022). No measured shift was compared for Zr.", "limits": "There is no silicon channel, gate metal or fixed charge, and the layer was put at the interface by hand. The potentials have no explicit long-range electrostatics. PET-MAD's energies favour large dipoles more than r²SCAN's do, so it probably exaggerates differences between layers. The slab's free faces can set its gap. The melt's height is fixed by an assumed volume for each oxide, which the added thickness mostly repeats.", "note": "This is one small glass. Its step scatters from glass to glass by 0.6 to 1.2 V, depending on the layer, so only the mean of many is a prediction. A state's shares are as the DFT code divides it among the atoms, and another division would give other shares.", "zero_of_the_shifts": "The blank only adds HfO₂ to HfO₂, which should shift nothing, yet its vacuum step lies 0.26 ± 0.05 V from that of the stack with no layer, for an unknown cause. So the zero of these shifts is unsure by about that much, and those from the blank were mostly more negative than the measured ones.", "threshold_shift_of_all_cells_V": {"mean": -0.286, "standard_error": 0.068, "cells": 128, "mean_from_the_stack_with_no_layer": -0.021}, "r2SCAN": {"vacuum_step_hafnia_less_silica_eV": -0.789, "slab_gap_eV": 4.233, "highest_filled_state_shares": {"O": 0.95, "Si": 0.0, "Hf": 0.05, "Y": 0.0, "Zr": 0.0}, "lowest_empty_state_shares": {"O": 0.38, "Si": 0.01, "Hf": 0.33, "Y": 0.02, "Zr": 0.26}, "threshold_shift_V": -1.04, "largest_force_left_eV_per_angstrom": 0.144, "dopants": {"Y": {"effective_coordination_number": 5.07, "oxygen_bond_angstrom": 2.258, "share_of_its_oxygens_on_Si": 0.25, "share_of_its_oxygens_on_Hf": 0.85}, "Zr": {"effective_coordination_number": 5.37, "oxygen_bond_angstrom": 2.07, "share_of_its_oxygens_on_Si": 0.26, "share_of_its_oxygens_on_Hf": 0.79}}, "Si_O_Si_bridges": 43, "oxygens_on_one_Si": 10, "O_O_bonds": 0}, "structure_from_the_learned_potentials": {"cell_angstrom": [10.5, 10.5, 29.0], "elements": "O O Si O O Si O O O O Si Si O Si O O Si Si Si O Si O O O Si Si O O O O Si Si O O O O Si O O O O O Si O Si Si O Si O O O O Si O O O O O O O O Si O Si Si Si O O Si O O O O O Hf O O O O O O Hf Hf Hf Hf O Hf Hf O O O O O O O Hf O Hf O O O O O O Hf O Hf Hf O O Hf O Hf O O O O O Hf Hf Hf O O Hf O O O Hf O O O Hf Hf O O Hf O O O O Hf Hf O O O Y Y Y O O Zr O O O Zr O Y Zr O O O O O Zr O O", "tags": "1001110011011110011100101001010001101000000101000011000101100111111101012112212121111221111122222121122112221122212211111111222211122122121122221111111111111111111111", "positions_angstrom": [[9.654, 5.139, 12.426], [4.109, 6.675, 7.407], [1.584, 4.051, 7.931], [8.723, 10.146, 12.068], [7.677, 5.868, 10.751], [9.623, 3.473, 12.203], [2.352, 7.379, 5.654], [8.678, 5.124, 7.548], [2.054, 1.886, 9.683], [8.255, 3.721, 9.497], [1.629, 8.667, 6.375], [8.598, 6.383, 11.999], [4.705, 10.211, 15.03], [1.596, 8.926, 9.579], [7.208, 2.342, 18.953], [1.655, 8.47, 8.001], [7.398, 9.168, 8.464], [1.965, 8.632, 12.42], [7.203, 10.238, 11.455], [9.904, 6.723, 15.088], [3.836, 0.393, 6.232], [2.869, 3.189, 7.463], [1.426, 7.624, 13.597], [0.127, 3.354, 7.766], [0.478, 7.967, 14.95], [7.943, 5.652, 6.184], [7.91, 9.407, 5.364], [0.059, 9.431, 9.939], [6.96, 10.434, 7.543], [1.953, 7.967, 10.909], [5.672, 6.67, 7.827], [6.789, 10.482, 5.923], [5.194, 10.15, 5.682], [2.785, 9.995, 9.765], [2.542, 1.727, 14.387], [5.534, 3.272, 6.589], [9.936, 9.235, 11.456], [0.074, 8.82, 5.887], [6.182, 8.06, 8.523], [6.534, 6.389, 6.496], [7.602, 4.289, 5.311], [2.514, 9.981, 5.98], [3.943, 3.288, 6.233], [4.496, 1.504, 10.284], [9.007, 8.393, 6.089], [4.803, 9.381, 13.596], [3.984, 0.674, 7.838], [2.973, 6.073, 6.401], [8.116, 2.613, 7.214], [3.692, 1.853, 5.479], [0.047, 3.055, 10.938], [1.773, 4.392, 9.522], [9.042, 3.619, 8.062], [3.614, 4.779, 5.579], [7.008, 1.477, 5.278], [3.354, 9.372, 12.815], [8.846, 6.849, 5.537], [2.582, 3.378, 11.932], [5.257, 2.295, 12.771], [8.65, 8.45, 7.688], [5.913, 5.393, 8.795], [3.335, 0.942, 9.327], [6.909, 1.246, 11.021], [5.631, 2.216, 11.172], [1.666, 3.182, 10.611], [6.961, 4.699, 9.879], [9.529, 7.666, 11.603], [5.946, 3.718, 10.676], [7.038, 2.917, 6.048], [7.503, 9.46, 10.045], [1.665, 5.462, 7.153], [6.028, 9.779, 12.521], [0.714, 5.991, 23.715], [1.498, 0.573, 16.516], [0.637, 5.888, 18.598], [8.354, 7.732, 21.707], [5.634, 0.737, 21.902], [4.938, 7.794, 18.17], [8.399, 2.48, 23.661], [7.223, 2.153, 15.688], [0.709, 2.491, 23.72], [3.287, 0.683, 19.43], [8.42, 7.811, 19.566], [3.599, 3.308, 13.707], [3.351, 7.864, 19.467], [0.707, 9.494, 23.722], [7.106, 4.231, 23.288], [5.574, 5.892, 18.076], [7.024, 7.171, 16.432], [5.068, 0.866, 17.589], [9.488, 4.614, 17.979], [4.609, 2.736, 15.582], [8.354, 4.229, 21.703], [8.398, 9.477, 23.667], [5.633, 4.236, 21.898], [1.856, 7.742, 23.293], [0.384, 0.739, 21.904], [0.678, 2.254, 18.019], [3.104, 7.748, 21.706], [4.794, 4.039, 18.151], [5.051, 7.868, 14.092], [8.354, 0.728, 21.708], [5.633, 7.74, 21.9], [9.542, 2.547, 19.96], [3.434, 1.11, 16.156], [0.382, 7.741, 21.906], [4.518, 2.487, 22.188], [7.105, 7.732, 23.291], [9.534, 7.373, 17.885], [0.924, 5.398, 16.658], [1.854, 0.741, 23.296], [8.403, 5.976, 23.661], [9.77, 2.486, 22.19], [9.65, 5.976, 20.111], [5.957, 2.485, 23.715], [3.15, 9.493, 23.666], [1.365, 7.714, 19.241], [2.485, 4.807, 14.576], [8.246, 4.188, 19.457], [8.598, 5.948, 16.601], [6.054, 2.673, 17.251], [2.998, 9.566, 18.081], [7.362, 9.466, 18.766], [8.493, 0.717, 19.461], [3.105, 4.24, 21.702], [3.155, 5.992, 23.657], [3.152, 2.495, 23.664], [9.772, 5.986, 22.189], [9.576, 9.468, 20.058], [4.195, 2.415, 20.127], [4.356, 5.955, 20.035], [9.768, 9.488, 22.193], [7.103, 0.732, 23.293], [1.332, 0.718, 19.324], [5.961, 5.985, 23.712], [4.522, 5.988, 22.184], [5.393, 4.641, 13.801], [0.384, 4.236, 21.904], [9.652, 0.762, 17.898], [7.17, 6.174, 19.385], [1.859, 4.239, 23.291], [4.517, 9.489, 22.191], [5.956, 9.485, 23.719], [3.104, 0.746, 21.709], [2.796, 2.261, 17.882], [0.376, 1.03, 14.729], [0.279, 4.523, 14.761], [5.859, 9.335, 17.146], [10.411, 2.826, 13.461], [2.852, 5.965, 18.145], [3.296, 4.104, 19.496], [0.719, 9.727, 12.394], [1.67, 7.9, 16.106], [10.303, 9.4, 15.105], [2.764, 6.162, 16.12], [7.896, 4.85, 14.963], [0.745, 9.463, 17.896], [6.861, 3.215, 14.08], [1.304, 4.014, 19.177], [4.768, 5.943, 16.133], [0.174, 2.785, 16.124], [7.106, 4.567, 17.479], [8.083, 3.079, 12.491], [6.212, 6.338, 14.544], [4.29, 9.535, 20.169], [7.562, 6.823, 13.133]]}, "structure_after_r2SCAN": {"cell_angstrom": [10.5, 10.5, 29.0], "elements": "O O Si O O Si O O O O Si Si O Si O O Si Si Si O Si O O O Si Si O O O O Si Si O O O O Si O O O O O Si O Si Si O Si O O O O Si O O O O O O O O Si O Si Si Si O O Si O O O O O Hf O O O O O O Hf Hf Hf Hf O Hf Hf O O O O O O O Hf O Hf O O O O O O Hf O Hf Hf O O Hf O Hf O O O O O Hf Hf Hf O O Hf O O O Hf O O O Hf Hf O O Hf O O O O Hf Hf O O O Y Y Y O O Zr O O O Zr O Y Zr O O O O O Zr O O", "tags": "1001110011011110011100101001010001101000000101000011000101100111111101012112212121111221111122222121122112221122212211111111222211122122121122221111111111111111111111", "positions_angstrom": [[9.763, 5.014, 12.245], [4.109, 6.675, 7.407], [1.584, 4.051, 7.931], [8.886, 10.05, 12.059], [7.705, 5.871, 10.738], [9.699, 3.345, 12.165], [2.352, 7.379, 5.654], [8.678, 5.124, 7.548], [2.151, 1.831, 9.66], [8.306, 3.732, 9.501], [1.629, 8.667, 6.375], [8.798, 6.315, 11.884], [5.038, 10.223, 14.813], [1.696, 8.901, 9.569], [7.73, 2.206, 18.744], [1.655, 8.47, 8.001], [7.398, 9.168, 8.464], [2.162, 8.553, 12.358], [7.391, 10.152, 11.394], [10.386, 6.303, 14.929], [3.836, 0.393, 6.232], [2.869, 3.189, 7.463], [1.738, 7.53, 13.547], [0.127, 3.354, 7.766], [0.749, 7.724, 14.883], [7.943, 5.652, 6.184], [7.91, 9.407, 5.364], [0.2, 9.469, 9.95], [6.96, 10.434, 7.543], [2.076, 7.898, 10.85], [5.672, 6.67, 7.827], [6.789, 10.482, 5.923], [5.194, 10.15, 5.682], [2.91, 9.931, 9.772], [2.722, 2.124, 14.316], [5.534, 3.272, 6.589], [10.105, 9.155, 11.442], [0.074, 8.82, 5.887], [6.182, 8.06, 8.523], [6.534, 6.389, 6.496], [7.602, 4.289, 5.311], [2.514, 9.981, 5.98], [3.943, 3.288, 6.233], [4.638, 1.399, 10.236], [9.007, 8.393, 6.089], [5.005, 9.282, 13.475], [3.984, 0.674, 7.838], [2.973, 6.073, 6.401], [8.116, 2.613, 7.214], [3.692, 1.853, 5.479], [0.142, 2.897, 10.916], [1.773, 4.365, 9.511], [9.042, 3.619, 8.062], [3.614, 4.779, 5.579], [7.008, 1.477, 5.278], [3.556, 9.31, 12.696], [8.846, 6.849, 5.537], [2.709, 3.378, 11.806], [5.475, 2.14, 12.628], [8.65, 8.45, 7.688], [5.913, 5.393, 8.795], [3.422, 0.887, 9.34], [7.096, 1.128, 10.855], [5.832, 2.105, 11.043], [1.723, 3.122, 10.561], [6.996, 4.701, 9.859], [9.762, 7.566, 11.45], [6.007, 3.63, 10.562], [7.038, 2.917, 6.048], [7.673, 9.342, 10.022], [1.665, 5.462, 7.153], [6.219, 9.642, 12.405], [1.314, 5.898, 23.368], [2.124, 0.08, 15.891], [1.172, 5.87, 18.203], [8.954, 7.64, 21.359], [6.233, 0.644, 21.554], [5.409, 7.726, 17.818], [8.998, 2.388, 23.314], [7.657, 1.972, 15.587], [1.308, 2.399, 23.373], [3.845, 0.588, 19.098], [8.964, 7.709, 19.225], [3.96, 3.409, 13.388], [3.824, 7.802, 19.153], [1.306, 9.401, 23.374], [7.706, 4.139, 22.941], [6.05, 5.823, 17.829], [7.428, 7.074, 16.195], [5.409, 0.781, 17.367], [10.045, 4.513, 17.606], [5.177, 2.727, 15.216], [8.954, 4.137, 21.356], [8.998, 9.385, 23.32], [6.233, 4.144, 21.551], [2.456, 7.65, 22.945], [0.983, 0.646, 21.557], [1.084, 2.29, 17.945], [3.704, 7.656, 21.358], [5.229, 3.963, 17.799], [5.182, 7.781, 14.064], [8.954, 0.636, 21.361], [6.233, 7.647, 21.553], [10.128, 2.469, 19.599], [3.775, 1.183, 15.804], [0.981, 7.649, 21.558], [5.118, 2.395, 21.84], [7.704, 7.64, 22.944], [10.009, 7.217, 17.547], [1.766, 5.015, 16.418], [2.454, 0.649, 22.948], [9.003, 5.884, 23.314], [10.369, 2.394, 21.843], [10.193, 5.853, 19.758], [6.557, 2.392, 23.368], [3.749, 9.401, 23.319], [1.82, 7.622, 19.014], [3.006, 4.996, 14.172], [8.813, 4.144, 19.146], [8.928, 5.773, 16.308], [6.512, 2.524, 17.136], [3.405, 9.406, 17.911], [7.892, 9.394, 18.434], [8.999, 0.571, 19.138], [3.704, 4.147, 21.355], [3.754, 5.899, 23.309], [3.752, 2.402, 23.317], [10.371, 5.893, 21.842], [10.135, 9.366, 19.706], [4.738, 2.343, 19.76], [4.963, 5.846, 19.716], [10.367, 9.396, 21.846], [7.703, 0.639, 22.946], [1.859, 0.702, 19.004], [6.56, 5.893, 23.365], [5.121, 5.896, 21.837], [5.717, 4.636, 13.4], [0.983, 4.144, 21.557], [10.175, 0.65, 17.589], [7.712, 6.112, 19.084], [2.459, 4.147, 22.943], [5.117, 9.396, 21.844], [6.556, 9.392, 23.372], [3.704, 0.653, 21.362], [3.17, 2.187, 17.504], [0.536, 0.781, 14.667], [0.981, 4.153, 14.63], [6.331, 9.279, 16.844], [10.44, 2.645, 13.43], [3.392, 6.004, 17.91], [3.811, 4.066, 19.198], [0.889, 9.624, 12.405], [1.889, 7.672, 16.083], [10.445, 9.09, 15.058], [3.293, 6.158, 15.812], [7.997, 4.73, 14.789], [1.222, 9.376, 17.639], [7.026, 3.048, 14.022], [1.826, 4.039, 18.959], [5.242, 5.734, 15.909], [0.628, 2.513, 16.018], [7.596, 4.411, 17.347], [8.158, 2.944, 12.354], [6.495, 6.242, 14.302], [4.905, 9.464, 19.823], [7.919, 6.904, 13.083]]}, "run_times": ["melt and quench of 2 cells with the learned potential PET-MAD, 64 runs (166 atoms): 2,063 to 6,118 s each on 4 vCPUs (AMD EPYC, Intel Xeon).", "r²SCAN relaxation, 128 runs (166 atoms): 125 to 1,102 s each on 16 vCPUs (AMD EPYC, Intel Xeon).", "HSE06 single point, 4 runs (166 atoms): 423 to 1,475 s each on 16 vCPUs (AMD EPYC, Intel Xeon)."]}